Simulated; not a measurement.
{"formula": "Tb3CuSnS7", "space_group": "P6_3", "property": "band gap under pressure", "method": {"name": "r²SCAN, from cells of slightly less and more volume with the shape and atoms relaxed, at 0 K", "program": "our DFT code", "known_error": "In our tests of r²SCAN on nine mostly stiff crystals without moments, the gap's dE/d ln V was on average 1.0 eV from the measured one and its dE/dP 7 meV per GPa, though a soft crystal's error per GPa can be many times that; none of those tests used our PAW files with 4f in the core."}, "notes": ["With 4f held in the core, the band edges are those of the other electrons, and the real crystal may have a 4f level between them.", "The slopes leave out spin–orbit coupling, which can change them.", "The remaining notes are on the crystal's structure and ground state.", "Tb is calculated as trivalent, with its 4f electrons held in the core, so their moment and levels are left out. Its PAW file is pslibrary's, regenerated with an added f projector that was set by agreement with VASP.", "r²SCAN puts Cu's and Ag's filled d levels too high, so such a compound's gap is typically 0.6 to 1.1 eV too narrow, and can close.", "The ground state's values with spin–orbit coupling are our DFT code's without it, plus the changes that VASP finds in r²SCAN, since our DFT code can't add it with our PAW files that hold 4f electrons in the core."], "values": {"gap_slope_with_pressure_meV_per_GPa": 29.4, "gap_slope_with_log_volume_eV": -1.88, "least_direct_gap_slope_with_log_volume_eV": -1.88, "hydrostatic_bulk_modulus_GPa": 63.9}, "structure": {"cell": {"a": 9.756, "c": 6.251}, "sites": [["Tb", "6c", 0.1522, 0.3601, 0], ["Cu", "2a", 0, 0, 0.1122], ["Sn", "2b", "1/3", "2/3", 0.4342], ["S", "2b", "1/3", "2/3", 0.815], ["S", "6c", 0.0829, 0.5615, 0.2555], ["S", "6c", 0.1152, 0.2604, 0.5802]], "relaxed_in": "r²SCAN", "starting_structure": "a calculated one from the Materials Project"}, "ground_state": {"method": "r²SCAN", "program": "our DFT code", "energy_above_hull_meV_per_atom": 1, "band_gap_eV": 1.86, "band_gap_with_spin_orbit_eV": 1.85, "magnetic_order_without_4f_moments": "none"}, "notes_on_the_results": {"notes": ["With 2% less and more volume (steps of 0.02 in ln V), and the shape and atoms relaxed, the pressure changes by +1.33 and −1.23 GPa, which is a bulk modulus of 63.9 GPa. Each 1% of volume changes a by 0.24% and c by 0.52%.", "The r²SCAN gap changes by +37 meV when squeezed and by −38 meV when stretched, so dE/d ln V is −1.88 eV and dE/dP is 29.4 meV per GPa.", "The gap stays direct, so the least direct gap has nearly the same slope."]}, "run_times": {"this_property": ["Our DFT code, r²SCAN relaxation in a fixed cell, 7 runs (24 atoms, 96 k-points): from 21 s (1 step) to 39 s (5 steps) on 16 vCPUs (AMD EPYC), summing to 3.4 min.", "Our DFT code, r²SCAN single point with band energies, 3 runs (24 atoms, 36 k-points, bands at 33 k-points): 20 to 22 s each on 16 vCPUs (AMD EPYC), summing to 63 s.", "Together these used 70 vCPU-minutes."]}}